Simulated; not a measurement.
{"formula": "CdZn3S4", "space_group": "P-43m", "property": "point defect", "of": {"defect": "S on Cd's site"}, "method": {"name": "DD-RSH-CAM supercell at one k-point, with the atoms held where r²SCAN left them after a search in PBEsol, and corrected for its size", "program": "VASP 6.6.1, with our DFT code for the band gap and the permittivities, and pydefect 0.10.1 for the correction", "known_error": "This sort of defect wasn't checked systematically, but donors' levels deeper than 0.1 eV were 0.4 eV from measured ones on average, and anion vacancies' 0.2 eV."}, "notes": ["Only the nearest neighbours are listed, so longer bonds may be left out.", "The remaining notes are on the crystal's structure and ground state.", "The gap in r²SCAN is typically 20 to 30% too narrow, by our tests."], "caution": "Some of these results are doubtful; see the notes after them.", "structure": {"cell": {"a": 5.511}, "sites": [["Cd", "1a", 0, 0, 0], ["Zn", "3c", 0, 0.5, 0.5], ["S", "4e", 0.2625, 0.2625, 0.2625]], "relaxed_in": "r²SCAN", "starting_structure": "a calculated one from the Materials Project"}, "values": {"host_band_gap_eV": 3.6, "stable_charges": null, "transition_levels": [{"charges": "+3/+1", "above_valence_band_eV": null, "below_conduction_band_eV": null}, {"charges": "+1/0", "above_valence_band_eV": 1.24, "below_conduction_band_eV": 2.37}, {"charges": "0/-1", "above_valence_band_eV": 2.43, "below_conduction_band_eV": 1.17}, {"charges": "-1/-2", "above_valence_band_eV": 2.45, "below_conduction_band_eV": 1.15}]}, "ground_state": {"method": "r²SCAN", "program": "our DFT code", "energy_above_hull_meV_per_atom": 18, "magnetic_order": "none"}, "notes_on_the_results": {"notes": ["Charges from +4 to −2 were calculated, in a supercell of 48 atoms whose images lie 9.5 Å apart. There, at one mean-value k-point, away from Γ, VASP relaxed 25 defect structures with PBEsol, and then, with r²SCAN, the best at each charge that the defect held. A relaxation stops, often at its first step in the second functional, once it is predicted to gain under 4 meV more in the first or 8 meV in the second, and that gain is counted. One that runs out of steps may have up to 50 meV left. The size correction (after Kumagai and Oba) uses a static permittivity of 8.8.", "VASP then ran DD-RSH-CAM on six of the defect's structures and on the perfect cell, with the atoms held. Those are the states that were stable in r²SCAN or might become so, and the hybrid hasn't tested any other charge. The valence-band top is the perfect cell's highest level, moved by r²SCAN's step from its k-point to the true top, and the gap of 3.6 eV is DD-RSH-CAM's by our DFT code. DD-RSH-CAM's share of exact exchange falls from 100% at short range to 18% at long range, which is the inverse of the crystal's electronic permittivity, and is half way between at 0.4 Å.", "At a charge of +2 it was run only without spin, between two states that have spin. So a lower state there may have been missed, and the level that skips it isn't settled.", "As the Fermi level rises through the gap, the defect's charge seems to go from +3 to +1, then 0, then −1, then −2. (+3/+1) isn't settled, and came out 0.50 eV above the valence-band top and 3.10 eV below the conduction-band bottom. It takes more than one electron at once, but there the charge +2 lies 0.05 eV higher, so near that a negative U isn't shown. (+1/0) lies 1.24 eV above the valence-band top and 2.37 eV below the conduction-band bottom. (0/−1) lies 2.43 eV above the valence-band top and 1.17 eV below the conduction-band bottom. (−1/−2) lies 2.45 eV above the valence-band top and 1.15 eV below the conduction-band bottom.", "Counting from the valence-band top, the study from r²SCAN's energies, in HSE06's gap of 2.9 eV, has (+2/+1) at 0.26 eV; (+1/0) at 0.87 eV; (0/−1) at 1.93 eV; (−1/−2) at 2.00 eV. That puts (+2/+1) 2.67 eV, (+1/0) 2.07 eV, (0/−1) 1.01 eV and (−1/−2) 0.94 eV below HSE06's conduction-band bottom.", "At a charge of +3, with one unpaired electron and 66% of the atoms' spin on one S, it has 3 S at 2.05 to 2.14 Å, where Cd had 4 S at 2.51 Å (of which 1 S is now 2.85 Å away). At a charge of +1, with one unpaired electron and 85% of the atoms' spin on three S, it has 2 S at 2.10 to 2.14 Å, where Cd had 4 S at 2.51 Å (of which 2 S are now 2.86 Å away), and lies 0.5 Å off the site. At a charge of 0, it has 3 S at 2.33 to 2.41 Å, where Cd had 4 S at 2.51 Å (of which 1 S is now 3.21 Å away), and lies 0.8 Å off the site. At a charge of −1, with one unpaired electron and 55% of the atoms' spin on one S, it has 1 S at 2.06 Å and 1 Zn at 2.43 Å, where Cd had 4 S at 2.51 Å (of which 3 S are now 2.89 to 3.42 Å away), and lies 1.4 Å off the site. At a charge of −2, it has 1 S at 2.04 Å and 1 Zn at 2.26 Å, where Cd had 4 S at 2.51 Å (of which 3 S are now 3.06 to 3.64 Å away), and lies 1.7 Å off the site, and one S atom has moved 0.9 Å away from the defect's site.", "The charge −1 is stable by only 0.01 eV, which is within this method's error, so it may not be stable at all."]}, "run_times": {"this_property": ["Our DFT code, r²SCAN DFPT permittivity and Born charges with their ground state (8 atoms, 5×5×5 k-mesh, further k-points of its own for the field's response): 21 s on 4 vCPUs (AMD EPYC).", "Our DFT code, RPA@r²SCAN dielectric matrix at one q-point with its ground state (8 atoms, 4 k-points, 698 empty bands, 150 eV screening cutoff): 5 s on 16 vCPUs (AMD EPYC).", "Our DFT code, DD-RSH-CAM single point (8 atoms, 54 k-points): 13 s on 16 vCPUs (AMD EPYC).", "Our DFT code, DD-RSH-CAM's screened stand-in single point with band energies (8 atoms, 54 k-points, bands at 1 k-point): 24 s on 16 vCPUs (Intel Xeon).", "Our DFT code, r²SCAN single point (8 atoms, 54 k-points): 9 s on 4 vCPUs (Intel Xeon).", "Our DFT code, HSE06 single point with band energies (8 atoms, 54 k-points, bands at 1 k-point): 18 s on 16 vCPUs (AMD EPYC).", "Our DFT code, r²SCAN single point with band energies (8 atoms, 108 k-points, bands at 4 k-points): 9 s on 4 vCPUs (AMD EPYC).", "Our DFT code, r²SCAN DFPT Γ-point phonons, permittivity and Born charges with their ground state (8 atoms, 5×5×5 k-mesh, further k-points of its own for the field's response): 16 s on 16 vCPUs (AMD EPYC).", "pydefect, finite-size charge corrections, 31 runs: 2 to 4 s each on 4 vCPUs, summing to 65 s.", "Its runs, timed or not, include those on the perfect crystal, and the semilocal search for the defect's structures."]}}